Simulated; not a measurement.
{"material": "amorphous Nd₀.₅Zr₀.₅O₁.₅N₀.₁₇ on GaN", "family": "amorphous insulators on GaN and silicon carbide", "design": {"channel": "GaN", "host": "Nd", "guest": "Zr", "share": 0.5, "nitrogen": 0.1}, "what": "one cell of amorphous Nd₀.₅Zr₀.₅O₁.₅N₀.₁₇", "formula": "Nd18Zr18N6O54", "method": "Quenched from the melt with the learned potential PET-MAD, which also gave the vibrations, and relaxed with its cell in r²SCAN (our DFT code). The gap with vibrations is from one snapshot, so its difference from the gap at rest is noisy. A gap is at Γ. It passes over one filled level for every 20 anions, and up to as many empty ones that are spread over fewer than ten atoms. The optical permittivity is from r²SCAN in VASP.", "check_against_measurements": {"summary": "Barriers for holes were compared with 18 photoemission values from three groups, mostly of simple oxides on GaN. A change of insulator within one group's values was 0.63 eV off, against 1.03 eV for predicting no change, but among the metal oxides alone it was hardly better than predicting no change. Barriers for electrons failed the same check (1.6 eV off, no better than no change), and oxynitrides, the interface's own dipole and the other properties are unchecked.", "properties": {"barrier for holes": {"bar": "missed, with an error in a change of 0.63 eV, where 0.5 was allowed and predicting no change gives 1.03", "least_change_taken_as_resolved": "0.65 eV"}}, "failed": {"barrier for electrons": "an error in a change of 1.63 eV, against a bar of 0.50 and 1.60 for predicting no change"}}, "known_limit": "Against 12 measured cases on GaN and SiC, ten of this method's conduction edges were within about 0.8 eV, as often high as low. MgO's was about 3 eV too low, and that of an oxide of Al and Ti 1.5 eV too high. So a change in the barrier for electrons between insulators was no better than predicting none. Where our DFT code holds a lanthanide's 4f shell in the core, it uses pslibrary's PAW files with an added f projector. That projector was set by agreement with VASP, so a repeat in VASP isn't wholly independent.", "caveats": ["The learned potential treated Nd as La. DFT has Nd with its 4f shell in the core, so the edges leave out any 4f levels.", "By our own rule, a cell is partly crystallised if its cations' strongest Bragg peak is over half a perfect crystal's. Glassy ones have 0.15 to 0.4 of it, and some lie between.", "The hybrid's gaps of these glasses can miss those of real films by about 2 eV either way. Silica's is 9.9 eV against a measured 8.9 (Afanas'ev and Stesmans, 2000), and MgO's barriers on GaN are 2.3 eV for holes and 0.1 for electrons, against a measured 1.2 and 2.8 (Supardan and colleagues, 2019)."], "quench_ps": 13.8, "partly_crystallised": false, "density_g_cm3": 6.016, "optical_permittivity_zz": 4.523, "gap_ev": {"r2scan": 3.744, "hse06": 4.605, "dielectric_dependent_pbe0": 5.114, "dielectric_dependent_pbe0_with_vibrations": 5.074}, "cations": {"Nd": {"anions_around": 7.056, "median_bond_angstrom": 2.445}, "Zr": {"anions_around": 5.778, "median_bond_angstrom": 2.108}}, "largest_force_left_ev_angstrom": 0.034, "structure_from_learned_potential": {"lattice_angstrom": [[11.328, 0.0, 0.0], [0.0, 11.328, 0.0], [0.0, 0.0, 11.328]], "sites_fractional": [["O", 0.7467, 0.1142, 0.671], ["Zr", 0.7742, 0.022, 0.0142], ["Zr", 0.8209, 0.4851, 0.0129], ["O", 0.0828, 0.8892, 0.4443], ["Nd", 0.0884, 0.0897, 0.5366], ["Zr", 0.8791, 0.0393, 0.7722], ["N", 0.7013, 0.8566, 0.0887], ["N", 0.6393, 0.7605, 0.3232], ["O", 0.4341, 0.8628, 0.1563], ["O", 0.7353, 0.941, 0.8388], ["Nd", 0.952, 0.3035, 0.2549], ["O", 0.4587, 0.8244, 0.5002], ["Zr", 0.1962, 0.3981, 0.5083], ["O", 0.2376, 0.2231, 0.5161], ["Zr", 0.2831, 0.2526, 0.945], ["Nd", 0.9335, 0.7715, 0.0335], ["Nd", 0.9009, 0.8199, 0.5341], ["O", 0.9439, 0.1283, 0.3851], ["Nd", 0.8991, 0.4544, 0.5722], ["N", 0.5033, 0.631, 0.6802], ["Zr", 0.5773, 0.7354, 0.1532], ["Nd", 0.7552, 0.1403, 0.4656], ["O", 0.308, 0.3722, 0.3461], ["O", 0.6824, 0.5744, 0.1193], ["O", 0.6061, 0.467, 0.8744], ["O", 0.3421, 0.1375, 0.0691], ["O", 0.876, 0.0145, 0.1587], ["N", 0.2235, 0.7184, 0.7218], ["Zr", 0.2795, 0.7749, 0.1119], ["O", 0.2501, 0.9804, 0.6303], ["Nd", 0.5993, 0.9605, 0.6548], ["O", 0.1168, 0.4761, 0.2319], ["N", 0.859, 0.1583, 0.9094], ["O", 0.6623, 0.062, 0.2819], ["O", 0.2316, 0.1198, 0.8397], ["O", 0.4997, 0.6865, 0.9725], ["O", 0.9893, 0.1907, 0.7058], ["O", 0.9917, 0.9452, 0.6658], ["Zr", 0.1153, 0.4795, 0.0488], ["Zr", 0.4789, 0.4601, 0.7312], ["Nd", 0.1553, 0.9209, 0.8158], ["Nd", 0.6577, 0.2475, 0.832], ["O", 0.7064, 0.7516, 0.6113], ["O", 0.9623, 0.9304, 0.9059], ["O", 0.7613, 0.9414, 0.4576], ["Zr", 0.579, 0.692, 0.5019], ["O", 0.8448, 0.4907, 0.3475], ["Nd", 0.463, 0.9853, 0.3458], ["Zr", 0.2867, 0.2126, 0.2279], ["O", 0.1225, 0.8502, 0.099], ["O", 0.2561, 0.6, 0.0859], ["O", 0.6883, 0.3021, 0.3593], ["O", 0.2672, 0.0499, 0.3089], ["O", 0.3078, 0.8408, 0.9369], ["O", 0.5057, 0.8527, 0.7984], ["Zr", 0.9731, 0.2862, 0.8589], ["Nd", 0.3616, 0.1605, 0.6718], ["O", 0.8482, 0.4026, 0.83], ["O", 0.5154, 0.0926, 0.7907], ["O", 0.446, 0.6064, 0.2164], ["Nd", 0.4758, 0.9862, 0.9665], ["O", 0.4206, 0.3102, 0.8593], ["O", 0.7609, 0.3529, 0.1425], ["O", 0.5382, 0.3835, 0.2003], ["O", 0.9584, 0.6275, 0.5226], ["O", 0.2317, 0.7258, 0.2843], ["Nd", 0.0666, 0.9862, 0.251], ["Zr", 0.6223, 0.2205, 0.1891], ["O", 0.2274, 0.5689, 0.4468], ["O", 0.0278, 0.3631, 0.4501], ["O", 0.4638, 0.1844, 0.2815], ["O", 0.0807, 0.6026, 0.9172], ["O", 0.3442, 0.4009, 0.6207], ["Zr", 0.3872, 0.7189, 0.8118], ["O", 0.1121, 0.194, 0.1986], ["Nd", 0.4642, 0.488, 0.0324], ["O", 0.9701, 0.3666, 0.0345], ["Zr", 0.6803, 0.4806, 0.2776], ["O", 0.5142, 0.1052, 0.519], ["O", 0.1477, 0.3702, 0.8899], ["O", 0.0894, 0.4573, 0.6538], ["O", 0.5865, 0.5222, 0.4318], ["Zr", 0.2874, 0.5466, 0.2743], ["Nd", 0.0035, 0.626, 0.3192], ["Zr", 0.1725, 0.5536, 0.7781], ["Nd", 0.6651, 0.7043, 0.8256], ["O", 0.9456, 0.5745, 0.1126], ["Nd", 0.4916, 0.3235, 0.4486], ["O", 0.8244, 0.6376, 0.9197], ["O", 0.9139, 0.806, 0.274], ["O", 0.2755, 0.3662, 0.0917], ["O", 0.3405, 0.5395, 0.8455], ["Nd", 0.2473, 0.7857, 0.516], ["O", 0.5811, 0.3375, 0.6472], ["Zr", 0.7584, 0.8993, 0.2706], ["N", 0.6296, 0.1322, 0.0307]]}, "structure_after_r2scan": {"lattice_angstrom": [[11.454, -0.121, 0.031], [-0.121, 11.155, -0.024], [0.031, -0.024, 11.205]], "sites_fractional": [["O", 0.7646, 0.1041, 0.6651], ["Zr", 0.7592, 0.0242, 0.0132], ["Zr", 0.7923, 0.4938, 0.0201], ["O", 0.0834, 0.8954, 0.4367], ["Nd", 0.0903, 0.0885, 0.5363], ["Zr", 0.8934, 0.0291, 0.7765], ["N", 0.7005, 0.8498, 0.0851], ["N", 0.6176, 0.7759, 0.3235], ["O", 0.4319, 0.8695, 0.1506], ["O", 0.7452, 0.9322, 0.8417], ["Nd", 0.9587, 0.3053, 0.2614], ["O", 0.4503, 0.8256, 0.506], ["Zr", 0.1936, 0.392, 0.5054], ["O", 0.2471, 0.2179, 0.5137], ["Zr", 0.2812, 0.2629, 0.9544], ["Nd", 0.9236, 0.7848, 0.0351], ["Nd", 0.8972, 0.8247, 0.5225], ["O", 0.9408, 0.1202, 0.381], ["Nd", 0.9084, 0.4605, 0.5668], ["N", 0.512, 0.6286, 0.6903], ["Zr", 0.5671, 0.7403, 0.151], ["Nd", 0.7607, 0.1412, 0.4641], ["O", 0.3098, 0.3682, 0.3463], ["O", 0.6786, 0.5774, 0.1398], ["O", 0.6517, 0.4346, 0.9246], ["O", 0.338, 0.1419, 0.0757], ["O", 0.8773, 0.998, 0.1458], ["N", 0.2335, 0.7252, 0.7128], ["Zr", 0.2702, 0.7792, 0.1179], ["O", 0.2489, 0.9834, 0.6234], ["Nd", 0.6069, 0.9653, 0.6518], ["O", 0.1032, 0.4634, 0.2251], ["N", 0.8545, 0.1596, 0.9053], ["O", 0.669, 0.0665, 0.2778], ["O", 0.2766, 0.1042, 0.853], ["O", 0.5104, 0.6753, 0.9631], ["O", 0.0285, 0.1614, 0.7285], ["O", 0.9938, 0.9359, 0.6572], ["Zr", 0.0858, 0.4986, 0.0408], ["Zr", 0.464, 0.4558, 0.728], ["Nd", 0.164, 0.9193, 0.8061], ["Nd", 0.668, 0.2462, 0.8214], ["O", 0.7056, 0.7598, 0.6139], ["O", 0.9826, 0.9244, 0.8964], ["O", 0.7451, 0.9415, 0.4586], ["Zr", 0.5742, 0.6967, 0.5095], ["O", 0.8578, 0.4908, 0.3567], ["Nd", 0.4685, 0.9783, 0.3463], ["Zr", 0.2886, 0.2034, 0.2382], ["O", 0.112, 0.8464, 0.1106], ["O", 0.2309, 0.606, 0.0817], ["O", 0.6811, 0.305, 0.3793], ["O", 0.2691, 0.035, 0.3074], ["O", 0.3045, 0.8385, 0.9382], ["O", 0.5058, 0.8624, 0.8014], ["Zr", 0.9673, 0.2901, 0.8432], ["Nd", 0.367, 0.1509, 0.6686], ["O", 0.8498, 0.37, 0.7477], ["O", 0.5255, 0.0991, 0.783], ["O", 0.4284, 0.6089, 0.1983], ["Nd", 0.4503, 0.0075, 0.9569], ["O", 0.4231, 0.3257, 0.8726], ["O", 0.768, 0.3482, 0.1668], ["O", 0.544, 0.3871, 0.212], ["O", 0.9744, 0.643, 0.5214], ["O", 0.2286, 0.7217, 0.2883], ["Nd", 0.0606, 0.9897, 0.2512], ["Zr", 0.6216, 0.2229, 0.1911], ["O", 0.2109, 0.5587, 0.4335], ["O", 0.028, 0.3381, 0.4579], ["O", 0.4657, 0.1803, 0.2866], ["O", 0.0693, 0.6144, 0.9009], ["O", 0.3431, 0.4106, 0.6128], ["Zr", 0.3932, 0.7217, 0.8134], ["O", 0.1144, 0.1931, 0.1999], ["Nd", 0.4779, 0.479, 0.0367], ["O", 0.9388, 0.3885, 0.0056], ["Zr", 0.6913, 0.477, 0.2948], ["O", 0.5158, 0.1006, 0.5203], ["O", 0.1398, 0.3656, 0.9035], ["O", 0.0942, 0.4504, 0.6553], ["O", 0.5861, 0.5275, 0.4374], ["Zr", 0.2786, 0.531, 0.2577], ["Nd", 0.0192, 0.6371, 0.3183], ["Zr", 0.1728, 0.5634, 0.772], ["Nd", 0.6683, 0.7283, 0.8302], ["O", 0.9486, 0.5944, 0.1177], ["Nd", 0.4904, 0.3228, 0.4486], ["O", 0.8173, 0.6401, 0.9214], ["O", 0.9028, 0.8064, 0.2973], ["O", 0.2991, 0.3747, 0.1031], ["O", 0.3341, 0.5421, 0.8455], ["Nd", 0.2419, 0.7916, 0.5083], ["O", 0.5668, 0.3341, 0.6525], ["Zr", 0.7538, 0.8992, 0.2728], ["N", 0.6208, 0.1358, 0.0283]]}, "run_times": ["r²SCAN and HSE06 on the channel's crystal in our DFT code (4 atoms): 11 s on 16 vCPUs (Intel Xeon).", "melt, quench and vibrations of the glass with PET-MAD, 6 runs (96 atoms): 1,385 to 1,803 s each on 4 vCPUs (AMD EPYC).", "r²SCAN relaxation of the glass in our DFT code, 6 runs (96 atoms): 345 to 638 s each on 16 vCPUs (AMD EPYC, Intel Xeon).", "levels of the glass in our DFT code, once with HSE06 and twice with dielectric-dependent PBE0, 6 runs (96 atoms): 207 to 460 s each on 16 vCPUs (AMD EPYC, Intel Xeon).", "melt and quench of the insulator on the channel with PET-MAD, 10 runs (278 atoms): 1,035 to 2,094 s each on 16 vCPUs (AMD EPYC).", "r²SCAN relaxation of the stack in our DFT code, 10 runs (368 atoms): 467 to 1,259 s each on 16 vCPUs (AMD EPYC, Intel Xeon)."]}